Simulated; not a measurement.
{"formula": "Y4Si2O7S3", "space_group": "I4_1/amd", "property": "electronic permittivity and Born charges", "method": {"name": "HSE06 perturbation theory, with the ions held, on the structure from r²SCAN", "program": "dft", "known_error": "In our tests of HSE06 on 19 crystals without moments, the electronic permittivity was typically 2% from the measured one, and at worst 35% too low."}, "notes": ["The indices and the reflectance, at normal incidence, hold well below the gap and above the vibrations, and the polarisability is by Clausius and Mossotti's relation. A single permittivity is a mean over directions, and the single index and the reflectance follow from the mean electronic permittivity. The principal indices are listed lowest first, and the birefringence is their spread.", "Tensors have x along a and y in the plane of a and b, and a Born tensor is that of the atom at its site's listed position, with a row for each direction of the field. An element's sites are numbered in the structure's order.", "The remaining notes are on the crystal's structure and ground state.", "The gap in r²SCAN is typically 20 to 30% too narrow, by our tests."], "caution": "Some of these results are doubtful; see the notes after them.", "values": {"electronic_permittivity": 4.56, "refractive_index": 2.14, "principal_refractive_indices": [2.134, 2.136, 2.136], "birefringence": 0.002, "reflectance_below_the_gap": 0.131, "electronic_polarisability_Å3_per_formula_unit": 30.1, "electronic_permittivity_tensor": [[4.56, 0, 0], [0, 4.56, 0], [0, 0, 4.55]], "born_charges_e": [{"site": "Y1", "mean": 3.9, "tensor": [[3.9, 0.31, 0.22], [0.31, 3.9, -0.22], [0.21, -0.21, 3.92]]}, {"site": "Y2", "mean": 3.96, "tensor": [[3.87, 0, 0], [0, 3.72, 0.12], [0, 0.12, 4.31]]}, {"site": "Si", "mean": 3.48, "tensor": [[3.87, 0, 0], [0, 3.39, -0.2], [0, -0.6, 3.2]]}, {"site": "O1", "mean": -2.0, "tensor": [[-1.7, 0, 0], [0, -2.79, 0], [0, 0, -1.53]]}, {"site": "O2", "mean": -2.32, "tensor": [[-2.36, 0, 0], [0, -2.09, 0.09], [0, 0.28, -2.5]]}, {"site": "O3", "mean": -2.27, "tensor": [[-2.59, 0.01, 0.17], [0.16, -1.89, 0.04], [0.12, 0.02, -2.32]]}, {"site": "S1", "mean": -2.28, "tensor": [[-2.66, 0, 0], [0, -2.66, 0], [0, 0, -1.52]]}, {"site": "S2", "mean": -2.4, "tensor": [[-3.1, 0, 0], [0, -3.1, 0], [0, 0, -0.98]]}, {"site": "S3", "mean": -2.33, "tensor": [[-2.32, 0, 0], [0, -1.78, -0.39], [0, -0.34, -2.9]]}]}, "structure": {"origin_choice": 2, "cell": {"a": 11.674, "c": 13.638}, "sites": [["Y", "16g", 0.1718, 0.4218, 0.875], ["Y", "16h", 0, 0.0136, 0.3409], ["Si", "16h", 0, 0.1249, 0.0961], ["O", "8e", 0, 0.25, 0.1482], ["O", "16h", 0, 0.0178, 0.1738], ["O", "32i", 0.1224, 0.1089, 0.0415], ["S", "4a", 0, 0.75, 0.125], ["S", "4b", 0, 0.25, 0.375], ["S", "16f", 0.3535, 0, 0]], "relaxed_in": "r²SCAN", "starting_structure": "a measured one from the Crystallography Open Database"}, "ground_state": {"method": "r²SCAN", "program": "dft", "energy_above_hull_meV_per_atom": 0, "magnetic_order": "none"}, "notes_on_the_results": {"notes": ["The structure's stability wasn't tested in HSE06. In r²SCAN a vibration at Γ is imaginary, at 24i cm⁻¹."]}, "run_times": {"this_property": ["HSE06 single point (64 atoms, 2×2×2 k-mesh): 60 s on 16 vCPUs (AMD EPYC).", "HSE06 DFPT permittivity and Born charges with their ground state (64 atoms, 2×2×2 k-mesh, further k-points of its own for the field's response): 3.1 min on 32 vCPUs (Intel Xeon).", "Together these used 1.9 vCPU-hours."]}}